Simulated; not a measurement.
{"formula": "Ba9Nb10O30", "space_group": "P-1", "property": "orbital make-up of the electronic states", "method": {"name": "r²SCAN, with Löwdin's projections of the states", "program": "our DFT code", "known_error": "In our tests on 61 crystals, our DFT code and VASP agreed within 0.05 eV on a centre and 1 point on a share nine times in ten, but another choice of orbitals often changes a share by 10 to 60% of itself, and typically moves a centre by 0.1 eV, or by 0.3 for an early metal's d and 0.7 for a metal's p."}, "notes": ["Our DFT code projects the states on free atoms' orbitals, made orthogonal by Löwdin's method, and our own script averages over energy, so counts and shares are approximate.", "A shell's centre is the mean energy of the middle 80% of its filled states, over all its element's atoms, and its marks are the means around their 10% and 90% points. Its count includes its share of the bonds, so a formally empty shell has one too.", "What a shell has below the lowest energy that is counted, as in the 2s bands of N, O and F, is left out, so its count can be short.", "Energies are from the Fermi level, and states are counted down to −12 eV, or −17 for Ba 5p. A shell may have gaps between its marks, so its centre is a mean and needn't be a level. Weight in a distant band can pull a mark far out, and the centre too.", "Densities of states are of both spins, and are converged to about 5%, except beside narrow peaks and in dips. Those at the Fermi level are averaged over about 0.1 eV, so beside a steep edge they take in its tail.", "The rest of the states lies in shells that aren't named, such as most elements' outer s, or in no orbital, as between the atoms. Most metals' empty p shells aren't projected on, so their neighbours' counts and shares take in part of that weight.", "The empty d shell of Ba is projected on for the shares, and not for the counts.", "The d shell of Ba is wide enough to take in part of the neighbours' states, so its weight at the Fermi level can be too high.", "These states are calculated without spin–orbit coupling, which would split Ba 5p."], "values": {"filled_shells": {"Ba 5p": {"electrons_per_atom": 5.9, "centre_eV": -13.69, "lower_mark_eV": -14.0, "upper_mark_eV": -12.0}, "Nb 4d": {"electrons_per_atom": 2.8, "centre_eV": -5.31, "lower_mark_eV": -7.8, "upper_mark_eV": -0.3}, "O 2p": {"electrons_per_atom": 5.0, "centre_eV": -5.48, "lower_mark_eV": -7.4, "upper_mark_eV": -4.1}}, "states_at_the_fermi_level_per_eV_per_atom": 0.24, "mean_states_per_eV_per_atom_in_ranges_from_the_fermi_level": {"−1.5 to 0 eV": 0.11, "−0.3 to 0 eV": 0.22, "0 to 0.3 eV": 0.25, "0 to 1.5 eV": 0.42}, "shares_at_the_fermi_level_percent": {"Nb 4d": 82, "O 2p": 13, "Ba 5d": 3, "the rest": 2}, "states_at_the_fermi_level_per_eV_per_atom_of_its_element": {"Ba 5d": 0.042, "Nb 4d": 0.97, "O 2p": 0.049}}, "structure": {"cell": {"a": 9.123, "b": 9.121, "c": 9.128, "alpha": 101.53, "beta": 113.55, "gamma": 90.03}, "sites": [["Ba", "1a", 0, 0, 0], ["Ba", "2i", 0.1978, 0.1052, 0.5001], ["Ba", "2i", 0.1984, 0.5984, 0.9946], ["Ba", "2i", 0.395, 0.6976, 0.4994], ["Ba", "2i", 0.3989, 0.1999, 0.0001], ["Nb", "2i", 0.0003, 0.2527, 0.7474], ["Nb", "2i", 0.1968, 0.8457, 0.746], ["Nb", "2i", 0.1979, 0.3526, 0.2529], ["Nb", "2i", 0.396, 0.4511, 0.7472], ["Nb", "2i", 0.4, 0.9497, 0.2499], ["O", "1e", 0.5, 0.5, 0], ["O", "1f", 0.5, 0, 0.5], ["O", "2i", 0.0005, 0.2466, 0.247], ["O", "2i", 0.0999, 0.0498, 0.7498], ["O", "2i", 0.1, 0.3003, 0.0001], ["O", "2i", 0.1011, 0.8047, 0.4997], ["O", "2i", 0.1016, 0.5511, 0.2462], ["O", "2i", 0.2, 0.8503, 0.25], ["O", "2i", 0.2033, 0.3477, 0.7536], ["O", "2i", 0.3004, 0.15, 0.2502], ["O", "2i", 0.2997, 0.8996, 0.9998], ["O", "2i", 0.3052, 0.3991, 0.5], ["O", "2i", 0.3045, 0.6526, 0.7532], ["O", "2i", 0.3999, 0.45, 0.2498], ["O", "2i", 0.3998, 0.9503, 0.7496], ["O", "2i", 0.4998, 0.7501, 0.2501]], "relaxed_in": "r²SCAN", "starting_structure": "a calculated one from the Materials Project"}, "ground_state": {"method": "r²SCAN", "program": "our DFT code", "energy_above_hull_meV_per_atom": 0, "magnetic_order": "none"}, "notes_on_the_results": {"notes": ["Within 1.5 eV of the Fermi level the density of states, per eV and atom and averaged over about 0.1 eV, is highest (0.87) at the upper end of that range. Unaveraged, it is under 0.002, as in a gap or a very light band, from about −3.57 to −0.97 eV."]}, "run_times": {"this_property": ["Our DFT code, r²SCAN single point with density of states, 2 runs (49 atoms, 100 k-points, 8×8×8 k-mesh for the density of states): 7.8 to 8.2 min each on 16 vCPUs (AMD EPYC).", "Of these, the runs added for the analysis of the shells (methods run: r²SCAN) used 2.1 vCPU-hours.", "Of these, the runs added for the analysis of the Fermi level (methods run: r²SCAN) used 2.2 vCPU-hours.", "A calculation may also rest on runs that weren't added for it."]}}